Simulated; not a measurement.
{"formula": "FeCoGaSi", "space_group": "F-43m", "property": "magnetic ground state among collinear orders", "method": {"name": "r²SCAN", "program": "dft", "known_error": "On metals of V to Ni other than oxides and halides in our tests, it told rightly whether a magnet has a net moment or is an antiferromagnet in 82 of 96, made strong magnets' net moments 14% too large on average, and gave moments to 13 of 22 that have no magnetic order. Its competing phases and elements may have used any of our builds. Put on one zero, their energies agreed within 0.13 meV per atom in nine of ten, but about one magnetic run in fifty ended in another state."}, "notes": ["The moments are spins alone, and a site's is that within a sphere whose radius is about 0.4 of its atom's shortest bond.", "r²SCAN puts the magnetic metals Cr, Fe and Co too low in energy beside many of their compounds, so one that has been made can seem unstable, most of all where that element is among its competing phases.", "Plain r²SCAN's moments in the antiferromagnetic metals that we tested were about right where the measured ones are large, but 1 to 2 μB too high where those are about 2 μB or less. Plain r²SCAN also gives moments, small or large, to many metals that have no magnetic order."], "caution": "Some of these results are doubtful; see the notes after them.", "structure": {"cell": {"a": 5.605}, "sites": [["Fe", "4a", 0, 0, 0], ["Co", "4b", 0.5, 0.5, 0.5], ["Ga", "4c", 0.25, 0.25, 0.25], ["Si", "4d", 0.75, 0.75, 0.75]], "relaxed_in": "r²SCAN", "starting_structure": "a calculated one from the Alexandria database"}, "values": {"magnetic_order": "antiferromagnetic", "kind_of_order_is_decided_in_this_method": true, "net_moment_μB_per_formula_unit": 0.0, "site_moments_μB": {"Fe": [1.19, -1.19], "Co": [0.35, -0.35]}, "list_of_orders": [{"order": "the ground state's order (spins opposed in 2/3 of the Fe–Fe pairs at 3.94 Å and none at 5.58 Å)", "energy_meV_per_magnetic_atom": -73}, {"order": "spins opposed in 2/3 of the Fe–Fe pairs at 3.94 Å and 1/3 at 5.58 Å", "energy_meV_per_magnetic_atom": -59}, {"order": "parallel spins (0.3 μB on Fe)", "energy_meV_per_magnetic_atom": 0}, {"order": "no moments", "energy_meV_per_magnetic_atom": 11.3}]}, "ground_state": {"method": "r²SCAN", "program": "dft", "energy_above_hull_meV_per_atom": 139}, "notes_on_the_results": {"notes": ["By their coarse meshes of k-points, the list's energies can be several meV off.", "Spins are opposed in 2/3 of the Fe–Fe pairs at 3.96 Å and in none at 5.61 Å. The spins form alternating (100) layers, 2.8 Å apart.", "This is the lowest state found from nine collinear starts. The list's distances and energies, per Fe, are from rougher runs with fewer k-points, on the structure relaxed from parallel spins. With the two compared states relaxed and with the full k-points, this state lies 87 meV per Fe below parallel spins. The list leaves out further states, from +14.6 up.", "In its magnetic order, a distortion strains the crystal by up to 1.6%, which is averaged out in the structure that is given."]}}